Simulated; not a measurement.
{"material": "amorphous SiO₂/largely crystalline HfO₂ with an oxide layer of Nb, at 3.6×10¹⁴ cations/cm²", "family": "thinner and thicker dipole layers between amorphous silica and largely crystalline hafnia", "design": {"dopant": "Nb", "codopant": null, "share": 50, "cations": 4}, "added_cations_1e14_per_cm2": {"Nb": 3.63}, "method": "Learned potentials made this structure. NEP89 quenched the two films, and PET-MAD relaxed them, and then, with every mass set to 25 u, melted the middle of the stack at 5000 K, held it at 3200 K for 4.5 ps, cooled it to 1400 K in 9 ps and then to 100 K, and relaxed it. r²SCAN at 500 eV (PAW, Γ point, dipole correction) then relaxed it for up to 12 steps, towards 0.12 eV/Å. Atoms tagged 0 stayed where the potentials put them, and those tagged 2 moved as one body. The undoped stacks' and crystalline oxides' values were calculated beforehand in the DFT code, with the same PAW files. A threshold shift is the vacuum step of a blank, which is the same stack with a layer of HfO₂, less this stack's. The blank's layer has as many cations as this one. What HSE06 adds to the blank is taken from a blank with eight. No cell was tested for whether bonds still join the silica to the hafnia.", "check_against_measurements": "At this dose the method failed its check. With La, Al and Y, mean shifts from the blank were 0.165 V off, where predicting no shift gives 0.166, though the three came out in the measured order. From the stack with no layer, which wasn't the check's zero, they were 0.05 V off. The measured values were interpolated or scaled from other doses, and the other elements and quantities are unchecked at this one. No measured shift was compared for Nb.", "limits": "There is no silicon channel, gate metal or fixed charge, and the layer was put at the interface by hand. The potentials have no explicit long-range electrostatics. PET-MAD's energies favour large dipoles more than r²SCAN's do, so it probably exaggerates differences between layers. The slab's free faces can set its gap. The melt's height is fixed by an assumed volume for each oxide, which the added thickness mostly repeats.", "note": "This is one small glass. Its step scatters from glass to glass by 0.6 to 1.2 V, depending on the layer, so only the mean of many is a prediction. A state's shares are as the DFT code divides it among the atoms, and another division would give other shares.", "zero_of_the_shifts": "The blank only adds HfO₂ to HfO₂, which should shift nothing, yet its vacuum step lies 0.21 ± 0.05 V from that of the stack with no layer, for an unknown cause. So the zero of these shifts is unsure by about that much, and those from the blank were mostly more negative than the measured ones.", "threshold_shift_of_all_cells_V": {"mean": -0.245, "standard_error": 0.067, "cells": 128, "mean_from_the_stack_with_no_layer": -0.032}, "r2SCAN": {"vacuum_step_hafnia_less_silica_eV": -1.26, "slab_gap_eV": 3.021, "highest_filled_state_shares": {"O": 0.95, "Si": 0.01, "Hf": 0.04, "Nb": 0.0}, "lowest_empty_state_shares": {"O": 0.32, "Si": 0.01, "Hf": 0.05, "Nb": 0.63}, "threshold_shift_V": -0.558, "largest_force_left_eV_per_angstrom": 0.072, "dopants": {"Nb": {"effective_coordination_number": 4.9, "oxygen_bond_angstrom": 1.943, "share_of_its_oxygens_on_Si": 0.47, "share_of_its_oxygens_on_Hf": 0.47}}, "Si_O_Si_bridges": 40, "oxygens_on_one_Si": 16, "O_O_bonds": 0}, "structure_from_the_learned_potentials": {"cell_angstrom": [10.5, 10.5, 28.0], "elements": "O O O Si O O Si Si O O O O O O Si O O Si Si O O O Si O O Si Si Si Si O O O Si Si O O O O O O O O O Si O Si O O O O O O Si Si Si O Si O Si O Si O O Si O Si Si O O O O O O O Hf Hf O O O Hf O O O Hf O Hf Hf O O O O Hf O Hf O O Hf O Hf O Hf O O Hf O Hf O O O O O O Hf O O O O Hf Hf Hf O O O O O Hf O Hf O O O Hf Hf Hf O O Hf O Hf O O O O O O O O Nb O O Nb O Nb O Nb O O O", "tags": "01010100010011000111100111110000001010000111001100110011100000001111001121211112211112222111111121111222212212222111221122211112121121122122112111111111111111", "positions_angstrom": [[1.491, 1.993, 8.669], [2.091, 4.362, 9.953], [9.067, 2.102, 5.163], [8.31, 4.627, 14.851], [9.126, 8.83, 7.321], [0.558, 8.852, 11.455], [10.117, 4.784, 8.045], [3.852, 3.66, 6.332], [1.049, 8.034, 7.388], [5.236, 8.339, 9.936], [8.272, 7.332, 5.32], [5.706, 0.946, 7.89], [7.645, 1.906, 9.792], [0.287, 10.144, 8.763], [5.2, 6.271, 6.947], [8.322, 10.027, 5.126], [3.523, 3.583, 7.892], [0.878, 0.84, 9.635], [0.746, 4.745, 10.742], [10.046, 4.647, 9.642], [6.474, 8.98, 12.063], [2.605, 4.09, 5.42], [10.39, 8.672, 8.323], [2.066, 0.202, 10.548], [3.086, 1.547, 12.731], [5.914, 9.579, 10.661], [5.189, 5.644, 17.554], [8.641, 1.499, 11.022], [1.323, 4.971, 5.794], [8.034, 4.657, 5.517], [4.728, 7.453, 5.941], [4.507, 6.543, 8.394], [7.152, 0.854, 8.641], [3.943, 8.838, 6.237], [2.752, 8.128, 10.203], [4.949, 4.838, 6.242], [0.634, 6.238, 11.359], [9.481, 3.463, 7.341], [6.614, 1.457, 5.444], [8.233, 0.871, 7.422], [0.058, 4.29, 5.055], [7.041, 10.015, 9.56], [0.633, 3.782, 12.019], [3.956, 7.937, 9.079], [1.112, 4.947, 7.422], [1.286, 8.006, 5.775], [10.173, 1.486, 10.492], [3.727, 2.426, 10.269], [4.82, 10.1, 5.81], [6.773, 6.34, 7.208], [8.563, 2.652, 12.173], [9.922, 7.68, 9.505], [9.26, 3.594, 5.724], [5.319, 1.043, 6.3], [2.708, 3.062, 9.177], [8.887, 5.841, 15.819], [4.284, 1.663, 11.59], [9.29, 6.03, 7.405], [9.034, 8.709, 5.696], [0.013, 8.662, 5.047], [8.076, 6.075, 6.324], [2.578, 8.879, 5.386], [1.52, 6.485, 5.298], [8.101, 0.973, 5.799], [6.771, 4.375, 14.573], [2.126, 9.236, 11.259], [10.229, 7.541, 11.075], [2.541, 9.321, 12.825], [3.565, 8.89, 7.816], [4.25, 2.17, 5.904], [2.187, 0.316, 15.124], [4.846, 0.233, 11.034], [6.936, 5.437, 22.247], [8.426, 0.102, 17.55], [4.224, 5.674, 22.347], [4.561, 9.004, 18.573], [10.189, 7.264, 18.438], [1.153, 7.383, 14.132], [2.527, 2.332, 16.514], [4.34, 1.771, 22.386], [8.248, 0.322, 22.389], [2.955, 9.09, 17.439], [4.643, 4.161, 17.911], [1.51, 7.597, 17.668], [1.129, 3.884, 14.786], [7.005, 7.364, 21.56], [1.442, 3.63, 20.778], [5.302, 7.387, 22.78], [0.022, 3.554, 22.366], [5.447, 0.491, 18.526], [7.513, 8.275, 14.566], [6.687, 7.423, 16.22], [1.263, 5.821, 16.629], [1.581, 0.352, 17.213], [8.287, 1.342, 19.985], [0.56, 1.596, 13.665], [9.598, 9.144, 22.182], [9.722, 4.155, 17.807], [1.098, 3.702, 17.204], [2.288, 6.999, 19.296], [9.23, 9.102, 18.578], [8.064, 8.122, 22.953], [8.351, 6.247, 20.416], [9.214, 5.174, 21.94], [5.731, 2.021, 20.953], [5.81, 2.601, 14.35], [2.754, 2.181, 21.304], [4.934, 5.461, 20.532], [9.01, 3.156, 15.053], [2.37, 5.087, 21.784], [3.019, 0.063, 22.546], [8.523, 9.078, 20.471], [6.426, 3.943, 20.798], [5.48, 2.381, 12.409], [3.402, 9.504, 20.23], [9.335, 5.052, 13.574], [10.297, 6.834, 22.426], [4.213, 9.001, 22.016], [0.338, 5.794, 14.835], [6.643, 0.487, 16.544], [4.671, 3.721, 22.861], [5.532, 0.082, 22.506], [8.059, 3.361, 21.845], [7.181, 2.356, 17.133], [0.122, 1.83, 17.305], [8.616, 5.749, 18.459], [7.905, 7.777, 17.806], [9.425, 1.866, 21.723], [6.849, 5.589, 17.483], [0.246, 0.416, 22.334], [0.736, 9.042, 16.173], [4.196, 2.18, 17.861], [6.868, 0.181, 20.88], [8.742, 2.31, 18.222], [2.05, 3.784, 18.851], [2.917, 7.414, 22.242], [1.727, 0.285, 20.813], [0.616, 9.833, 18.712], [1.334, 6.892, 21.035], [5.839, 8.835, 20.613], [0.351, 1.887, 20.252], [0.089, 5.197, 20.381], [0.876, 8.86, 21.149], [2.732, 1.045, 18.721], [8.917, 7.637, 12.039], [9.889, 9.624, 13.825], [5.776, 9.105, 16.735], [2.423, 2.186, 14.402], [7.699, 3.942, 19.287], [6.894, 0.905, 14.615], [1.121, 9.296, 14.253], [5.025, 6.276, 16.042], [8.118, 9.076, 12.982], [8.391, 0.143, 11.853], [9.979, 3.013, 13.346], [4.937, 7.036, 18.411], [4.92, 1.607, 16.105], [3.877, 3.303, 14.43]]}, "structure_after_r2SCAN": {"cell_angstrom": [10.5, 10.5, 28.0], "elements": "O O O Si O O Si Si O O O O O O Si O O Si Si O O O Si O O Si Si Si Si O O O Si Si O O O O O O O O O Si O Si O O O O O O Si Si Si O Si O Si O Si O O Si O Si Si O O O O O O O Hf Hf O O O Hf O O O Hf O Hf Hf O O O O Hf O Hf O O Hf O Hf O Hf O O Hf O Hf O O O O O O Hf O O O O Hf Hf Hf O O O O O Hf O Hf O O O Hf Hf Hf O O Hf O Hf O O O O O O O O Nb O O Nb O Nb O Nb O O O", "tags": "01010100010011000111100111110000001010000111001100110011100000001111001121211112211112222111111121111222212212222111221122211112121121122122112111111111111111", "positions_angstrom": [[1.491, 1.993, 8.669], [2.146, 4.417, 9.893], [9.067, 2.102, 5.163], [8.691, 4.49, 14.712], [9.126, 8.83, 7.321], [0.669, 8.839, 11.551], [10.117, 4.784, 8.045], [3.852, 3.66, 6.332], [1.049, 8.034, 7.388], [5.317, 8.268, 9.908], [8.272, 7.332, 5.32], [5.706, 0.946, 7.89], [7.647, 1.917, 9.784], [0.26, 10.156, 8.755], [5.2, 6.271, 6.947], [8.322, 10.027, 5.126], [3.523, 3.583, 7.892], [0.882, 0.837, 9.619], [0.803, 4.762, 10.709], [10.078, 4.663, 9.642], [6.497, 9.059, 12.073], [2.605, 4.09, 5.42], [10.39, 8.672, 8.323], [2.073, 0.194, 10.507], [3.274, 1.546, 12.547], [5.985, 9.525, 10.614], [5.66, 5.518, 17.503], [8.678, 1.514, 10.987], [1.323, 4.971, 5.794], [8.034, 4.657, 5.517], [4.728, 7.453, 5.941], [4.507, 6.543, 8.394], [7.152, 0.854, 8.641], [3.943, 8.838, 6.237], [2.81, 8.126, 10.196], [4.949, 4.838, 6.242], [0.636, 6.22, 11.418], [9.481, 3.463, 7.341], [6.614, 1.457, 5.444], [8.233, 0.871, 7.422], [0.058, 4.29, 5.055], [7.096, 9.987, 9.512], [0.824, 3.664, 11.882], [3.999, 7.939, 9.072], [1.112, 4.947, 7.422], [1.286, 8.006, 5.775], [10.213, 1.553, 10.464], [3.816, 2.451, 10.179], [4.82, 10.1, 5.81], [6.773, 6.34, 7.208], [8.658, 2.575, 12.234], [10.009, 7.706, 9.554], [9.26, 3.594, 5.724], [5.319, 1.043, 6.3], [2.714, 3.067, 9.162], [9.34, 5.7, 15.647], [4.444, 1.61, 11.407], [9.29, 6.03, 7.405], [9.034, 8.709, 5.696], [0.013, 8.662, 5.047], [8.076, 6.075, 6.324], [2.578, 8.879, 5.386], [1.52, 6.485, 5.298], [8.101, 0.973, 5.799], [7.158, 4.182, 14.428], [2.213, 9.246, 11.235], [10.253, 7.58, 11.146], [2.708, 9.366, 12.769], [3.565, 8.89, 7.816], [4.25, 2.17, 5.904], [2.531, 0.334, 14.982], [4.841, 0.155, 10.812], [7.428, 5.443, 21.969], [8.954, 0.051, 17.279], [4.716, 5.68, 22.069], [5.015, 8.983, 18.372], [10.735, 7.246, 18.113], [1.261, 7.497, 14.081], [3.097, 2.338, 16.338], [4.832, 1.777, 22.108], [8.74, 0.328, 22.111], [3.405, 9.046, 17.197], [5.239, 4.02, 17.961], [2.041, 7.488, 17.298], [1.526, 3.725, 14.498], [7.497, 7.37, 21.283], [1.934, 3.636, 20.5], [5.794, 7.393, 22.502], [0.514, 3.56, 22.088], [6.01, 0.427, 18.336], [7.643, 8.141, 14.496], [6.949, 7.336, 16.164], [1.743, 5.718, 16.256], [2.072, 0.347, 17.065], [8.785, 1.334, 19.71], [0.821, 1.322, 13.493], [10.09, 9.15, 21.904], [10.244, 4.118, 17.566], [1.611, 3.687, 16.97], [2.771, 6.97, 18.965], [9.777, 9.061, 18.294], [8.556, 8.128, 22.676], [8.843, 6.253, 20.138], [9.706, 5.18, 21.663], [6.223, 2.027, 20.676], [6.277, 2.395, 14.074], [3.246, 2.186, 21.027], [5.426, 5.467, 20.254], [9.414, 3.019, 14.944], [2.862, 5.092, 21.506], [3.511, 0.069, 22.268], [9.015, 9.084, 20.194], [6.918, 3.948, 20.521], [5.763, 2.162, 12.174], [3.854, 9.476, 19.979], [9.652, 4.885, 13.408], [10.789, 6.84, 22.149], [4.705, 9.007, 21.738], [0.678, 5.74, 14.532], [7.18, 0.346, 16.322], [5.163, 3.727, 22.583], [6.024, 0.088, 22.229], [8.551, 3.367, 21.567], [7.656, 2.244, 16.888], [0.642, 1.825, 17.048], [9.136, 5.713, 18.203], [8.396, 7.733, 17.549], [9.917, 1.872, 21.446], [7.31, 5.508, 17.311], [0.738, 0.422, 22.056], [1.054, 9.139, 16.099], [4.799, 2.082, 17.638], [7.36, 0.187, 20.603], [9.253, 2.28, 17.958], [2.551, 3.842, 18.596], [3.409, 7.42, 21.964], [2.219, 0.29, 20.535], [1.077, 9.974, 18.611], [1.826, 6.898, 20.757], [6.331, 8.841, 20.335], [0.83, 1.928, 19.968], [0.57, 5.212, 20.096], [1.368, 8.866, 20.872], [3.318, 1.028, 18.514], [8.95, 7.757, 12.069], [9.935, 9.639, 13.894], [6.138, 9.091, 16.57], [2.813, 2.178, 14.261], [8.242, 3.911, 19.034], [7.362, 0.552, 14.294], [1.236, 9.445, 14.139], [5.315, 6.057, 15.997], [8.129, 9.242, 13.05], [8.511, 0.101, 11.708], [10.288, 2.786, 13.218], [5.536, 7.035, 18.215], [5.484, 1.488, 15.84], [4.374, 3.126, 14.218]]}, "run_times": ["melt and quench of 2 cells with the learned potential PET-MAD, 64 runs (158 atoms): 1,985 to 5,702 s each on 4 vCPUs (AMD EPYC, Intel Xeon).", "r²SCAN relaxation, 128 runs (158 atoms): 85 to 743 s each on 16 vCPUs (AMD EPYC, Intel Xeon).", "HSE06 single point, 4 runs (158 atoms): 402 to 542 s each on 16 vCPUs (AMD EPYC)."]}